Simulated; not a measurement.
{"formula": "RuV4S8", "space_group": "P6_3/mmc", "property": "electric field gradients and quadrupole couplings", "method": {"name": "r²SCAN", "program": "dft", "known_error": "In our tests on 74 crystals, none a known magnet or with a U, 83 quadrupole couplings lay typically 10% from the measured ones, but small ones can be far off, and in four salts with nearly degenerate d orbitals Fe's Mössbauer splittings were mostly 1.6 to 3 times too large."}, "notes": ["The gradients are for atoms at rest. Vzz is the tensor's principal value of largest size. A coupling is the size of eQVzz/h, for the isotope's tabulated quadrupole moment Q (Stone, IAEA, INDC(NDS)-0833, 2021). A site's number counts its element's sites in the structure's order.", "The remaining notes are on the crystal's structure and ground state.", "Without a U, r²SCAN can turn an insulating sulfide or selenide with moments into a metal, as r²SCAN did GaV₄S₈ in our tests, though most such metals had no gap in HSE06 either."], "caution": "Some of these results are doubtful; see the notes after them.", "structure": {"cell": {"a": 6.398, "c": 11.674}, "sites": [["Ru", "2a", 0, 0, 0], ["V", "2b", 0, 0, 0.25], ["V", "6h", 0.4918, 0.9836, 0.25], ["S", "4f", "1/3", "2/3", 0.1207], ["S", "12k", 0.1664, 0.3328, 0.6269]], "relaxed_in": "r²SCAN", "starting_structure": "a guess, made by putting other elements into a known structure and scaling its cell"}, "values": {"sites": {"Ru": {"Vzz_1e21_V_per_m2": 8.84, "asymmetry": 0.04, "isotope": "101Ru", "quadrupole_coupling_size_MHz": 98.3, "highest_NQR_line_MHz": 29.5}, "V1": {"Vzz_1e21_V_per_m2": -1.25, "asymmetry": 0.1, "Vzz_axis": "along c", "isotope": "51V", "quadrupole_coupling_size_MHz": 1.57, "highest_NQR_line_MHz": 0.336}, "V2": {"Vzz_1e21_V_per_m2": -3.17, "asymmetry": 0.32, "Vzz_axis": "along c", "isotope": "51V", "quadrupole_coupling_size_MHz": 3.99, "highest_NQR_line_MHz": 0.846}, "S1": {"Vzz_1e21_V_per_m2": -4.02, "asymmetry": 0.03, "isotope": "33S", "quadrupole_coupling_size_MHz": 6.74, "highest_NQR_line_MHz": 3.37}, "S2": {"Vzz_1e21_V_per_m2": 3.2, "asymmetry": 0.15, "isotope": "33S", "quadrupole_coupling_size_MHz": 5.37, "highest_NQR_line_MHz": 2.7}}}, "ground_state": {"method": "r²SCAN", "program": "dft", "energy_above_hull_meV_per_atom": 82, "magnetic_order": "ferrimagnetic", "kind_of_order_is_decided_in_this_method": false}, "notes_on_the_results": {"notes": ["By Löwdin's projections, V1's d orbitals hold 3.92 electrons, and dxy + dx²−y² − (dxz + dyz)/2 − dz² is +0.06, with z along the axis of Vzz; V2's d orbitals hold 3.93 electrons, and dxy + dx²−y² − (dxz + dyz)/2 − dz² is −0.03, with z along the axis of Vzz. These counts move charge from anions to cations, so they compare only between sites with like neighbours, and to about 0.03 electron. A positive imbalance makes Vzz more positive, but uneven p orbitals, which aren't counted, often outweigh it.", "At Ru, S1 and S2, a coarser mesh of k-points may change the gradient by up to a quarter, or by 0.04 × 10²¹ V/m² where it is small.", "The gradients are those of the magnetic state, whose order, uneven filling of the orbitals or slight distortion can give a site a gradient or an asymmetry that the structure's symmetry forbids. Where it makes a site's atoms differ, the largest is given. Vzz runs from −3.17 to −3.02 at V2. An NQR line leaves out the hyperfine field of that order, which would split it.", "The remaining notes are on the crystal's structure and ground state.", "The magnetic order is undecided, since the lowest states are too close to rank with confidence. DFT often gives a metal weak moments that the real one lacks, so this one's may not be real."]}, "run_times": {"this_property": ["r²SCAN single point with electric field gradients, 2 runs (26 atoms, spin-polarised): 3.7 min (144 k-points) and 4.5 min (256 k-points) on 16 vCPUs (Intel Xeon).", "r²SCAN single point (26 atoms, 320 k-points, spin-polarised): 91 s on 16 vCPUs (AMD EPYC).", "Together these used 2.6 vCPU-hours."]}}